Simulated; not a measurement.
{"molecule": "SiF(NHMe)", "what": "How fluoro(methylamido)silicon ionises, takes up an electron and breaks into ions, in the gas", "formula": "CH4FNSi", "ligands": {"NHMe": "methylamido"}, "about": "Each species is calculated as one molecule in vacuum, in its lowest form found. Molecules are chosen to fill series, and some have never been made.", "series": ["The ions of Si(NHMe)X, in the gas", "The ions of SiFX, in the gas", "The ions of SiFₙ(NHMe), in the gas", "Ions by the loss of X from Si(NHMe)X, in the gas", "Ions by the loss of F from SiFX, in the gas", "Ions by the loss of F from SiFₙ(NHMe), in the gas", "Ions by the loss of NHMe from Si(NHMe)X, in the gas", "Ions by the loss of X from SiFX, in the gas", "Ions by the loss of NHMe from SiFₙ(NHMe), in the gas"], "method": {"program": "PySCF 2.15.1, with density fitting. Our own code converges most of its orbitals, by direct minimisation, moves the atoms, and does some of its sums in a faster order.", "structures": "Relaxed in ωB97X-D3(BJ) and def2-TZVP (def2-SVP on C and H past 12 atoms), with core potentials beyond Kr, and with diffuse s and p functions for an anion. Differences of its forces gave the harmonic vibrations. Hirshfeld's charges and spins rest on spherical, spin-restricted Hartree–Fock atoms in their ground configurations, with fractional fillings.", "search": "A neutral's shapes, conformers and spins were searched with the learned potential OrbMol-v2, and then with DFT. Each ion was relaxed in its likely spins, first in def2-SVP, from the neutral's structure, from forms that the potential proposed and, with up to 8 atoms, from stretched and bent ones. It's the lowest form that any start reached, even if its bonds changed. Other isomers weren't searched for, and may lie lower.", "energies": "Differences of single points on those structures, with all electrons and scalar relativity (X2C), in x2c-TZVPPall with diffuse s, p and d functions (on H, x2c-TZVPall with a diffuse s). Each electronic state is the lowest found in ωB97X-D3(BJ), and the other methods start from it. Open shells are unrestricted, and so is a singlet where that was found to lower it. The main method is ωB97M-V, whose VV10 term is added after convergence, and B2GP-PLYP is a double hybrid. Each species has the spin that is lowest in ωB97M-V, unless all three other functionals put another lower. PBE0, and r²SCAN more so, tend to spread a hole or an extra electron too widely, which makes such ions too stable. An anion counts only if it holds its electron, in ωB97M-V and at its own structure, since the energy of one that doesn't depends on the basis.", "CCSD(T)": "On BHandHLYP's determinant of the same state, in x2c-QZVPPall with diffuse s to f functions (on H, x2c-TZVPPall with diffuse s and p). The empty orbitals are cut to the natural ones with fillings over about 10⁻⁴, and MP2 adds the rest. The valence is correlated, with the outer core of groups 1 to 12 and the filled d shell of groups 13 and 14. It isn't extrapolated to a complete basis.", "shared_terms": "Every method's value includes the same spin–orbit shift, from two-component X2C with Boettger's screening, in a split-valence basis, with 30% exact and 70% non-collinear Slater exchange, whose spin part is scaled where a transition metal's spin would otherwise change. In tests that scaling itself lowered a state by up to 0.14 eV (2% of an ionisation energy), and which states had it isn't recorded. The shift can also miss much of a degenerate level's lowering, which matters most in small radicals of heavy metals. Adiabatic values and thresholds are for 0 K, with the same unscaled zero-point energies. Vertical ones have none. An affinity is positive where the anion lies below the neutral.", "neutrals_whose_search_was_refined_in_PBE0-D3(BJ)_in_dft": ["SiF", "NHMe"]}, "checks_against_measurements": ["On 58 measured vertical ionisation energies of main-group molecules (all closed-shell, and mostly halides, hydrides and organics), ωB97M-V is off by a mean of 0.14 eV (1.3%), which passes the limit of 3% that was set beforehand, as do its trends. It had no case like this one, so this counts as unchecked.", "On 34 measured adiabatic ionisation energies of main-group molecules (mostly small hydrides, halides and alkyls, and none of Ga, In, Sn or Zn), ωB97M-V is off by a mean of 0.16 eV (1.6%), which passes the limit of 3% that was set beforehand, as do its trends. It had no case like this one, so this counts as unchecked.", "On 16 measured thresholds of dissociative ionisation (of halomethanes, three hydrides and three carbonyls), ωB97M-V is off by a mean of 0.25 eV (2.1%), which passes the limit of 3% that was set beforehand, as do its trends. It had no case like this one, so this counts as unchecked.", "Vertical affinities and the other thresholds have no check of their own."], "check_of_the_search": "120 of these molecules, of up to 25 atoms, were drawn at random and calculated again from other starts, with twice the search. Of 63 main-group ones, 59 kept their ionisation energies and adiabatic affinity within 0.05 eV (about 0.5% of an ionisation energy), and in 1 a value changed by over 0.2 eV or only one search found the ion. Of 57 with a transition metal, 54 kept their ionisation energies and adiabatic affinity within 0.05 eV (about 0.5% of an ionisation energy), and in none a value changed by over 0.2 eV or only one search found the ion.", "check_in_a_second_code": "Psi4 1.11 repeated ωB97M-V's single points for 56 small molecules drawn at random, from its own first guess and with no search for the electronic state. Of 99 adiabatic ionisation energies and affinities, 88 agree within 0.02 eV (about 0.2% of an ionisation energy, or 1% of an affinity), and 9 differ by over 0.1 eV. In 8 of those Psi4's total energies are the higher, as they would be if it stopped in a higher state. The median difference is 0.3 meV. ", "doubts": ["Some of these results are doubtful; see the notes after them."], "ionisation": {"vertical_ionisation_energy": {"eV": {"ωB97M-V": 9.54, "PBE0-D3(BJ)": 9.36, "r²SCAN-D4": 9.2, "B2GP-PLYP-D3(BJ)": 9.4, "CCSD(T)": 9.53}, "agreement": "They agree on its sign, and span 0.34 eV (4% of ωB97M-V's).", "of_which_eV": {"spin–orbit": 0.0}}, "adiabatic_ionisation_energy": {"eV": {"ωB97M-V": 9.11, "PBE0-D3(BJ)": 8.92, "r²SCAN-D4": 8.78, "B2GP-PLYP-D3(BJ)": 8.95, "CCSD(T)": 9.08}, "agreement": "They agree on its sign, and span 0.33 eV (4% of ωB97M-V's).", "of_which_eV": {"zero-point": 0.01, "spin–orbit": 0.0}}, "the_ion's_relaxation_from_the_neutral's_structure_in_ωB97M-V_eV": -0.44, "the_orbital_that_is_emptied_in_ωB97M-V": {"percent_on": {"Si 3s": 44, "Si 3p": 31, "F 2p": 8, "N 2p": 7}, "rms_radius_Å": 1.6, "without_that_electron_it_is_a": "doublet"}}, "attachment": {"notes": ["At the neutral's structure, SiF(NHMe)⁻ isn't bound in these calculations, so no vertical affinity is given.", "The lowest form found of SiF(NHMe)⁻ doesn't hold its electron in ωB97M-V."]}, "breaking": {"a_threshold_is": "The least energy that an electron has to bring, for two parts at rest in their lowest forms. An ion can appear later than that, since no barrier or rate of breaking is calculated, and attachment happens only at the molecule's resonances, which aren't calculated either. A negative threshold means that the step gives out energy. To break a bond into neutrals or an ion pair, an electron usually has to excite the molecule first, which can take several eV more than the energy given. Only the breaks that are listed were calculated, and another, such as one within a ligand or the loss of H2 or HX, may need less.", "breaks": [{"parts": [{"species": "Si(NHMe)", "name": "(methylamido)silicon", "spins": {"Si(NHMe)": "doublet", "Si(NHMe)⁺": "singlet", "Si(NHMe)⁻": "triplet"}, "in_ωB97M-V_eV": {"adiabatic ionisation energy": 6.44, "adiabatic electron affinity": -0.04}}, {"species": "F", "name": "fluorine atom", "spins": {"F": "doublet", "F⁺": "triplet", "F⁻": "singlet"}, "in_ωB97M-V_eV": {"adiabatic ionisation energy": 17.43, "adiabatic electron affinity": 3.34}}], "thresholds": [{"bond dissociation energy at 0 K": "SiF(NHMe) → Si(NHMe) + F", "eV": {"ωB97M-V": 6.39, "PBE0-D3(BJ)": 6.1, "r²SCAN-D4": 6.2, "B2GP-PLYP-D3(BJ)": 6.26, "CCSD(T)": 6.31}, "agreement": "They agree on its sign, and span 0.29 eV (5% of ωB97M-V's).", "of_which_eV": {"zero-point": -0.09, "spin–orbit": 0.0}}, {"dissociative ionisation": "e⁻ + SiF(NHMe) → Si(NHMe)⁺ + F + 2 e⁻", "eV": {"ωB97M-V": 12.83, "PBE0-D3(BJ)": 12.86, "r²SCAN-D4": 13.02, "B2GP-PLYP-D3(BJ)": 12.84, "CCSD(T)": 12.94}, "agreement": "They agree on its sign, and span 0.19 eV (1% of ωB97M-V's).", "of_which_eV": {"zero-point": -0.09, "spin–orbit": 0.0}, "dissociation_energy_of_SiF(NHMe)⁺_into_these_in_ωB97M-V_eV": 3.71}, {"dissociative ionisation": "e⁻ + SiF(NHMe) → Si(NHMe) + F⁺ + 2 e⁻", "eV": {"ωB97M-V": 23.81, "PBE0-D3(BJ)": 23.53, "r²SCAN-D4": 23.72, "B2GP-PLYP-D3(BJ)": 23.63, "CCSD(T)": 23.64}, "agreement": "They agree on its sign, and span 0.28 eV (1% of ωB97M-V's).", "of_which_eV": {"zero-point": -0.09, "spin–orbit": 0.0}, "dissociation_energy_of_SiF(NHMe)⁺_into_these_in_ωB97M-V_eV": 14.7}, {"dissociative attachment": "e⁻ + SiF(NHMe) → Si(NHMe)⁻ + F", "eV": {"ωB97M-V": 6.42, "PBE0-D3(BJ)": 5.96, "r²SCAN-D4": 6.0, "B2GP-PLYP-D3(BJ)": 6.28, "CCSD(T)": 6.26}, "agreement": "They agree on its sign, and span 0.46 eV (7% of ωB97M-V's).", "of_which_eV": {"zero-point": -0.14, "spin–orbit": 0.0}}, {"dissociative attachment": "e⁻ + SiF(NHMe) → Si(NHMe) + F⁻", "eV": {"ωB97M-V": 3.05, "PBE0-D3(BJ)": 2.88, "r²SCAN-D4": 2.91, "B2GP-PLYP-D3(BJ)": 2.91, "CCSD(T)": 2.97}, "agreement": "They agree on its sign, and span 0.17 eV (6% of ωB97M-V's).", "of_which_eV": {"zero-point": -0.09, "spin–orbit": 0.0}}, {"ion pair": "e⁻ + SiF(NHMe) → Si(NHMe)⁺ + F⁻ + e⁻", "eV": {"ωB97M-V": 9.49, "PBE0-D3(BJ)": 9.64, "r²SCAN-D4": 9.73, "B2GP-PLYP-D3(BJ)": 9.49, "CCSD(T)": 9.6}, "agreement": "They agree on its sign, and span 0.24 eV (3% of ωB97M-V's).", "of_which_eV": {"zero-point": -0.09, "spin–orbit": 0.0}}]}, {"parts": [{"species": "SiF", "name": "fluorosilylidyne radical", "spins": {"SiF": "doublet", "SiF⁺": "singlet", "SiF⁻": "triplet"}, "in_ωB97M-V_eV": {"adiabatic ionisation energy": 7.16, "adiabatic electron affinity": 0.74}}, {"species": "NHMe", "name": "methylaminyl radical", "spins": {"NHMe": "doublet", "NHMe⁺": "singlet", "NHMe⁻": "singlet"}, "in_ωB97M-V_eV": {"adiabatic ionisation energy, to NHMe⁺ (rearranged)": 5.94, "adiabatic electron affinity": 0.39}, "notes": ["NHMe⁺ has 1 stretched or broken C–H bond (2.00 Å) and 1 new N–H contact at a bonding distance (1.02 Å).", "In the search's def2-SVP, the lowest form with the neutral's bonds is a triplet 3.9 eV higher, which may not be a minimum."]}], "thresholds": [{"bond dissociation energy at 0 K": "SiF(NHMe) → SiF + NHMe", "eV": {"ωB97M-V": 4.44, "PBE0-D3(BJ)": 4.26, "r²SCAN-D4": 4.21, "B2GP-PLYP-D3(BJ)": 4.38, "CCSD(T)": 4.42}, "agreement": "They agree on its sign, and span 0.23 eV (5% of ωB97M-V's).", "of_which_eV": {"zero-point": -0.18, "spin–orbit": -0.01}}, {"dissociative ionisation": "e⁻ + SiF(NHMe) → SiF⁺ + NHMe + 2 e⁻", "eV": {"ωB97M-V": 11.6, "PBE0-D3(BJ)": 11.78, "r²SCAN-D4": 11.77, "B2GP-PLYP-D3(BJ)": 11.71, "CCSD(T)": 11.78}, "agreement": "They agree on its sign, and span 0.18 eV (2% of ωB97M-V's).", "of_which_eV": {"zero-point": -0.17, "spin–orbit": 0.0}, "dissociation_energy_of_SiF(NHMe)⁺_into_these_in_ωB97M-V_eV": 2.49}, {"dissociative ionisation": "e⁻ + SiF(NHMe) → SiF + NHMe⁺ (rearranged) + 2 e⁻", "eV": {"ωB97M-V": 10.38, "PBE0-D3(BJ)": 10.35, "r²SCAN-D4": 10.4, "B2GP-PLYP-D3(BJ)": 10.33, "CCSD(T)": 10.38}, "agreement": "They agree on its sign, and span 0.07 eV (1% of ωB97M-V's).", "of_which_eV": {"zero-point": -0.04, "spin–orbit": -0.01}, "dissociation_energy_of_SiF(NHMe)⁺_into_these_in_ωB97M-V_eV": 1.27}, {"dissociative attachment": "e⁻ + SiF(NHMe) → SiF⁻ + NHMe", "eV": {"ωB97M-V": 3.7, "PBE0-D3(BJ)": 3.31, "r²SCAN-D4": 3.18, "B2GP-PLYP-D3(BJ)": 3.61, "CCSD(T)": 3.59}, "agreement": "They agree on its sign, and span 0.52 eV (14% of ωB97M-V's).", "of_which_eV": {"zero-point": -0.2, "spin–orbit": 0.0}}, {"dissociative attachment": "e⁻ + SiF(NHMe) → SiF + NHMe⁻", "eV": {"ωB97M-V": 4.05, "PBE0-D3(BJ)": 3.99, "r²SCAN-D4": 3.96, "B2GP-PLYP-D3(BJ)": 4.01, "CCSD(T)": 3.99}, "agreement": "They agree on its sign, and span 0.09 eV (2% of ωB97M-V's).", "of_which_eV": {"zero-point": -0.24, "spin–orbit": -0.01}}, {"ion pair": "e⁻ + SiF(NHMe) → SiF⁻ + NHMe⁺ (rearranged) + e⁻", "eV": {"ωB97M-V": 9.64, "PBE0-D3(BJ)": 9.4, "r²SCAN-D4": 9.37, "B2GP-PLYP-D3(BJ)": 9.56, "CCSD(T)": 9.55}, "agreement": "They agree on its sign, and span 0.27 eV (3% of ωB97M-V's).", "of_which_eV": {"zero-point": -0.05, "spin–orbit": 0.0}}]}], "notes": ["In ωB97M-V the lowest dissociative ionisation here is e⁻ + SiF(NHMe) → SiF + NHMe⁺ (rearranged) + 2 e⁻, at 10.38 eV. It's the lowest in the other methods too.", "Of the thresholds given, the lowest whose ion keeps its own bonds is e⁻ + SiF(NHMe) → SiF⁺ + NHMe + 2 e⁻, at 11.60 eV.", "In ωB97M-V the lowest dissociative attachment here is e⁻ + SiF(NHMe) → Si(NHMe) + F⁻, at 3.05 eV. It's the lowest in the other methods too."]}, "structures": [{"species": "SiF(NHMe)", "spin": "singlet", "spins_relaxed": ["singlet", "triplet"], "starts_relaxed": {"by the learned potential": 30, "by DFT": 7}, "in_ωB97X-D3(BJ)": {"parts": [{"part": "Si", "count": 1, "Hirshfeld_charge_e": 0.27}, {"part": "F", "count": 1, "distances_Å": {"Si–F": 1.63}, "Hirshfeld_charge_e": -0.22}, {"part": "NHMe", "count": 1, "distances_Å": {"Si–N": 1.701}, "Hirshfeld_charge_e": -0.05}], "angles_degrees": {"F–Si–N": [100]}, "zero_point_energy_eV": 1.578, "harmonic_wavenumbers_cm⁻¹": "145 208 215 449 594 758 816 1098 1148 1154 1427 1467 1509 1525 3054 3111 3170 3602", "atoms_Å": "Si 0.000 0.000 0.000; F 0.546 1.323 -0.779; C 2.245 0.808 1.605; N 1.119 -0.061 1.280; H 2.119 1.269 2.589; H 3.188 0.253 1.598; H 2.308 1.601 0.860; H 0.996 -0.822 1.935"}}, {"species": "SiF(NHMe)⁺", "spin": "doublet", "⟨S²⟩_in_ωB97M-V": 0.75, "starts_relaxed": {"by the learned potential": 20, "by DFT": 7}, "in_ωB97X-D3(BJ)": {"parts": [{"part": "Si", "count": 1, "Hirshfeld_charge_e": 0.85, "Hirshfeld_spin": 0.8}, {"part": "F", "count": 1, "distances_Å": {"Si–F": 1.556}, "Hirshfeld_charge_e": -0.1, "Hirshfeld_spin": 0.08}, {"part": "NHMe", "count": 1, "distances_Å": {"Si–N": 1.635}, "Hirshfeld_charge_e": 0.24, "Hirshfeld_spin": 0.11}], "angles_degrees": {"F–Si–N": [119]}, "zero_point_energy_eV": 1.588, "harmonic_wavenumbers_cm⁻¹": "144 166 183 404 622 809 997 1111 1122 1140 1392 1474 1491 1510 3095 3190 3195 3573", "atoms_Å": "Si 0.000 0.000 0.000; F 0.922 0.683 -1.052; C -1.983 -0.571 -1.875; N -1.438 -0.604 -0.491; H -2.132 -1.593 -2.219; H -1.281 -0.064 -2.535; H -2.928 -0.029 -1.867; H -2.036 -1.052 0.196"}}], "notes_on_the_results": {"doubts": ["The methods disagree on the spin of Si(NHMe)⁻: the singlet is lower in ωB97M-V, by up to 0.05 eV. The relaxed Si(NHMe)⁻ is taken as the triplet in every method."]}, "run_times": ["search over shapes, conformers and spins, with the learned potential OrbMol-v2, 2 runs (7 to 8 atoms): 14 to 30 s each on 4 vCPUs (AMD EPYC).", "ωB97X-D3(BJ) relaxations of a neutral species, with its vibrations, and its single points in four functionals and with spin–orbit coupling, and its ions at that structure, its Hartree–Fock orbitals and its dipole in small fields, in PySCF, 5 runs (1 to 8 atoms): 14 to 446 s each on 4 vCPUs (AMD EPYC, Intel Xeon).", "CCSD(T) in a quadruple-zeta basis, in PySCF, 2 runs (8 atoms): 89 to 259 s each on 8 vCPUs (AMD EPYC).", "search over the ions' shapes, conformers and spins, with the learned potential OrbMol-v2, 3 runs (6 to 8 atoms): 19 to 38 s each on 4 vCPUs (AMD EPYC).", "ωB97X-D3(BJ) relaxations of a cation, with its vibrations, and its single points in four functionals and with spin–orbit coupling, in PySCF, 5 runs (1 to 8 atoms): 10 to 451 s each on 4 vCPUs (AMD EPYC, Intel Xeon).", "ωB97X-D3(BJ) relaxations of an anion, in PySCF (8 atoms): 468 s on 4 vCPUs (AMD EPYC).", "CCSD(T) in a quadruple-zeta basis, in PySCF, 12 runs (1 to 7 atoms): 7 to 182 s each on 4 vCPUs (AMD EPYC).", "ωB97X-D3(BJ) relaxations of an anion, with its vibrations, and its single points in four functionals and with spin–orbit coupling, in PySCF, 4 runs (1 to 7 atoms): 13 to 258 s each on 4 vCPUs (AMD EPYC)."]}